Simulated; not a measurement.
{"formula": "BiMnS2Cl", "space_group": "Pnma", "property": "band gap and magnetic moments under pressure", "method": {"name": "r²SCAN, from cells of slightly less and more volume with the shape and atoms relaxed, at 0 K", "program": "dft", "known_error": "In our tests of r²SCAN on nine mostly stiff crystals without moments, the gap's dE/d ln V was on average 1.0 eV from the measured one and its dE/dP 7 meV per GPa, though a soft crystal's error per GPa can be many times that, and those tests say nothing of a magnet's slopes."}, "notes": ["The slopes leave out spin–orbit coupling, which can change them.", "The remaining notes are on the crystal's structure and ground state.", "Without spin–orbit coupling, the gap in r²SCAN of a compound of Pb, Bi or Po can be far wider than the real one, as it is in PbTe and Bi₂Te₃.", "With spin–orbit coupling a gap in r²SCAN is usually too narrow, so it needn't be nearer the real one than the gap without.", "r²SCAN can choose the wrong magnetic order, or give one to a crystal that really has none."], "caution": "Some of these results are doubtful; see the notes after them.", "values": {"gap_slope_with_pressure_meV_per_GPa": -0.3, "gap_slope_with_log_volume_eV": 0.01, "least_direct_gap_slope_with_log_volume_eV": null, "log_moment_slope_with_log_volume": 0.11, "hydrostatic_bulk_modulus_GPa": 40.2}, "structure": {"cell": {"a": 9.417, "b": 3.889, "c": 12.356}, "sites": [["Bi", "4c", 0.1997, 0.25, 0.0316], ["Mn", "4c", 0.4988, 0.25, 0.7589], ["S", "4c", 0.252, 0.25, 0.6782], ["S", "4c", 0.447, 0.25, 0.3835], ["Cl", "4c", 0.0612, 0.25, 0.3858]], "relaxed_in": "r²SCAN", "starting_structure": "a measured one from the Crystallography Open Database"}, "ground_state": {"method": "r²SCAN", "program": "dft", "energy_above_hull_meV_per_atom": 0, "band_gap_eV": 2.01, "band_gap_with_spin_orbit_eV": 1.33, "magnetic_order": "antiferromagnetic"}, "notes_on_the_results": {"notes": ["With 2% less and more volume (steps of 0.02 in ln V), and the shape and atoms relaxed, in the same magnetic order, the pressure changes by +0.87 and −0.74 GPa, which is a bulk modulus of 40.2 GPa. Each 1% of volume changes a by 0.33%, b by 0.19% and c by 0.48%.", "The r²SCAN gap changes by −3 meV when squeezed and by −2 meV when stretched, so dE/d ln V is 0.01 eV and dE/dP is −0.3 meV per GPa. The two sides differ, so that slope is rough.", "The least direct gap changes by −9 meV when squeezed and by −8 meV when stretched. Those make no single slope. The squeezed side alone gives a dE/d ln V of 0.45 eV and the stretched side −0.39, and neither counts as a result.", "The integral of the spin density's size, which is 0.96 μB per atom, changes by −0.23% when squeezed and by +0.21% when stretched, so d ln m/d ln V is 0.11.", "A slope of under 1 eV in the volume is within the method's error, so even its sign is unsure.", "The remaining notes are on the crystal's structure and ground state.", "The ground state's band edges weren't searched for again with spin–orbit coupling, so its gap with that may be too wide."]}, "run_times": {"this_property": ["r²SCAN relaxation in a fixed cell, 7 runs (40 atoms, 54 k-points, spin-polarised): from 44 s (1 step) to 2.2 min (5 steps) on 16 vCPUs (AMD EPYC), summing to 12 min.", "r²SCAN single point with band energies, 3 runs (40 atoms, 54 k-points, bands at 22 k-points, spin-polarised): 51 to 62 s each on 16 vCPUs (AMD EPYC), summing to 2.8 min.", "Together these used 4.0 vCPU-hours."]}}